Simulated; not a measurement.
{"material": "amorphous Si₆₂H₂₂B₁₆ at 1.981 g/cm³", "family": "covalent amorphous films", "design": {"base": "Si", "second": "B", "second_percent": 16, "third": "H", "third_percent": 22, "fourth": null, "fourth_percent": 0, "packing": 89}, "nominal_atomic_percent": {"B": 16.0, "H": 22.0, "Si": 62.0}, "method": "One cell of this glass, which learned potentials quenched from the melt and DFT then relaxed. One cell's values scatter about the glass's. Springs hindered gas molecules from forming while it was hot, and where there is Si they also hinder any O from bonding to C or H. The density is an input. So fast a quench leaves far more dangling bonds than a real film has, and the composition may really crystallise or unmix. VASP then calculated the cells in r²SCAN+rVV10 at one k-point, without spin. A learned potential proposes how the ions follow a strain or a field, and directions in which it slides are pinned. That can leave one cell's modulus a fifth too high. The moduli are Voigt's averages, an upper bound. Neighbours are counted within 0.4 Å of the sum of their covalent radii but not across four-membered rings, and their means are over the atoms other than hydrogen. The mean bond length averages each kind of bond's median, and leaves out bonds to hydrogen. The formation energy is from the elements' crystals and molecules, with no correction. The electrons' responses are plain r²SCAN's. The spectrum is of independent electrons on a finer mesh, with the empty bands raised by HSE06's shift. The index is at 633 nm, from ε∞ in a finite field, with that spectrum's dispersion.", "check_against_measurements": {"summary": "Against measurements on deposited films, at their measured densities, this method's mean error, and its root-mean-square error in a change, were: Young's modulus 15% high and 31% (9 cases, and 4 with no value); index 31% high and 76% (10 cases, and 7 with no value); dielectric constant κ 4% low and 23% (13 cases, and 1 with no value). Over amorphous materials of all sorts, they were 1% high and 2% for 50 bond lengths, and 1% high and 13% for 53 coordination numbers. The index did no better than predicting no change. No formation energy or thermal conductivity was compared.", "properties": {"Young's modulus": {"bar": "missed, with an error in a change of 31%, against a bar of 22% and 143% for predicting no change", "least_change_taken_as_resolved": "37%"}, "dielectric constant κ": {"bar": "missed, with an error in a change of 23%, against a bar of 15% and 40% for predicting no change", "least_change_taken_as_resolved": "27%"}, "mean bond length": {"bar": "missed, with an error in a change of 2.7% among films, against a bar of 2% and 22% for predicting no change", "least_change_taken_as_resolved": "4%"}, "mean coordination number": {"bar": "missed, with an error in a change of 13% (15% among films), against a bar of 10% and 69% for predicting no change", "least_change_taken_as_resolved": "17%"}}, "failed": {"refractive index": "an error in a change of 76%, against a bar of 3.5% and 18% for predicting no change"}}, "atoms_in_the_cell": {"B": 19, "H": 27, "Si": 75}, "density_g_per_cm3": 1.981, "youngs_modulus_gpa": 80.751, "mean_coordination": 4.117, "mean_bond_length_angstrom": 2.256, "formation_energy_ev_per_atom": 0.26, "pressure_gpa": -2.503, "bulk_modulus_gpa": 45.79, "shear_modulus_gpa": 33.476, "hse06_gap_between_levels_at_gamma_ev": 0.594, "failures": ["It gave no response to a field. Its ε∞ was very uneven or far too large, as a level in the gap can make it, and is left out."], "structure_from_the_learned_potential": {"cubic_cell_side_angstrom": 12.516, "positions_angstrom": {"B": [[8.837, 1.21, 3.488], [2.641, 4.153, 11.975], [9.616, 2.111, 4.859], [7.871, 2.096, 4.618], [2.945, 5.119, 8.111], [10.44, 3.201, 2.258], [12.153, 4.724, 6.675], [6.354, 7.689, 6.598], [0.426, 7.981, 5.217], [7.085, 3.749, 4.705], [6.705, 3.671, 1.799], [10.499, 1.881, 3.408], [9.462, 1.826, 2.032], [10.263, 3.582, 3.997], [8.751, 3.586, 4.777], [0.391, 9.266, 8.921], [5.392, 4.665, 1.509], [0.25, 10.587, 9.882], [0.495, 1.278, 5.445]], "H": [[1.676, 8.955, 1.41], [10.016, 1.617, 5.876], [4.125, 9.664, 9.884], [7.283, 1.369, 5.374], [4.171, 9.202, 3.517], [0.54, 7.646, 11.476], [0.488, 8.144, 9.335], [6.481, 2.567, 2.203], [0.643, 5.374, 6.763], [6.448, 9.515, 4.16], [5.366, 7.618, 7.28], [1.579, 6.061, 2.665], [5.666, 5.242, 7.315], [0.907, 9.387, 7.839], [6.225, 7.349, 5.45], [3.904, 7.105, 1.082], [2.174, 6.021, 7.972], [3.92, 7.311, 4.291], [2.586, 5.216, 0.02], [3.18, 5.067, 3.902], [3.491, 9.086, 7.917], [1.076, 7.61, 6.156], [3.069, 4.413, 10.773], [8.693, 0.024, 3.536], [0.92, 7.702, 4.153], [0.417, 2.507, 5.193], [4.316, 4.431, 2.043]], "Si": [[8.732, 0.155, 9.496], [4.356, 4.962, 6.639], [0.576, 3.713, 11.645], [11.477, 4.975, 4.743], [7.04, 10.389, 1.395], [8.701, 3.832, 1.263], [8.527, 7.551, 12.065], [10.201, 7.362, 7.579], [1.266, 10.389, 1.238], [5.243, 6.869, 10.865], [0.189, 5.54, 2.732], [6.911, 8.041, 1.241], [0.232, 9.962, 5.174], [11.08, 7.21, 5.386], [10.937, 10.922, 6.378], [3.491, 10.517, 7.525], [9.28, 3.751, 11.489], [9.287, 3.674, 8.193], [2.319, 10.94, 5.538], [12.312, 10.879, 3.078], [3.782, 10.631, 3.693], [0.199, 2.861, 6.908], [2.431, 0.762, 5.661], [11.654, 7.26, 11.814], [4.153, 1.521, 4.232], [9.3, 10.362, 9.8], [5.617, 11.273, 6.874], [8.782, 10.257, 5.473], [5.821, 2.019, 11.443], [5.033, 12.488, 10.569], [12.387, 10.758, 11.852], [11.982, 0.498, 12.5], [11.018, 5.259, 8.303], [4.092, 5.151, 9.716], [8.118, 4.546, 6.396], [0.837, 1.574, 1.786], [12.258, 3.628, 1.402], [6.304, 5.194, 3.499], [12.164, 0.742, 3.618], [3.432, 1.385, 7.743], [7.931, 6.72, 7.334], [3.387, 11.521, 1.486], [7.278, 9.268, 9.34], [7.123, 10.808, 3.79], [5.266, 9.239, 10.735], [12.252, 1.722, 10.486], [6.521, 0.085, 8.606], [7.876, 4.552, 9.831], [9.398, 8.362, 4.246], [7.084, 9.488, 6.969], [2.226, 3.311, 7.91], [10.577, 9.349, 2.47], [5.664, 2.094, 7.783], [10.916, 9.561, 8.302], [7.833, 6.985, 3.106], [5.445, 3.047, 5.641], [10.489, 1.638, 8.746], [3.028, 12.139, 9.191], [9.31, 10.67, 0.927], [11.353, 5.08, 10.724], [10.226, 9.329, 11.697], [4.225, 3.08, 0.424], [5.197, 6.491, 0.651], [5.207, 10.934, 12.437], [8.324, 1.49, 11.419], [5.385, 12.064, 4.641], [11.319, 7.159, 1.615], [5.787, 3.526, 9.641], [9.677, 0.5, 0.588], [7.462, 6.92, 10.004], [4.262, 5.889, 4.512], [11.969, 0.492, 7.141], [3.268, 1.401, 1.907], [9.2, 6.161, 1.386], [0.663, 12.447, 9.215]]}}, "structure_relaxed_by_dft": {"cubic_cell_side_angstrom": 12.516, "positions_angstrom": {"B": [[8.799, 1.152, 3.503], [2.727, 4.16, 11.97], [9.58, 2.076, 4.871], [7.836, 2.064, 4.604], [2.872, 5.129, 8.125], [10.404, 3.119, 2.222], [12.107, 4.772, 6.614], [6.357, 7.673, 6.643], [0.473, 7.947, 5.272], [7.071, 3.808, 4.695], [6.685, 3.653, 1.696], [10.471, 1.82, 3.425], [9.425, 1.735, 2.047], [10.233, 3.548, 3.982], [8.701, 3.518, 4.703], [0.39, 9.266, 8.904], [5.401, 4.724, 1.546], [0.242, 10.574, 9.881], [0.49, 1.292, 5.421]], "H": [[1.751, 8.93, 1.419], [10.003, 1.644, 5.912], [4.06, 9.717, 9.938], [7.267, 1.428, 5.459], [4.145, 9.2, 3.513], [0.534, 7.648, 11.439], [0.484, 8.129, 9.302], [6.469, 2.561, 2.154], [0.601, 5.441, 6.6], [6.468, 9.458, 4.152], [5.335, 7.627, 7.289], [1.61, 5.993, 2.707], [5.601, 5.292, 7.304], [0.847, 9.437, 7.793], [6.291, 7.243, 5.51], [3.871, 7.172, 1.148], [2.125, 6.057, 8.0], [3.866, 7.379, 4.363], [2.682, 5.27, 12.444], [3.139, 5.118, 3.874], [3.46, 9.087, 7.942], [1.177, 7.656, 6.209], [3.135, 4.218, 10.745], [8.729, 12.467, 3.64], [0.911, 7.635, 4.186], [0.182, 2.465, 5.062], [4.303, 4.408, 2.031]], "Si": [[8.75, 0.163, 9.465], [4.291, 4.969, 6.63], [0.636, 3.715, 11.667], [11.49, 4.917, 4.631], [7.036, 10.446, 1.392], [8.702, 3.862, 1.227], [8.514, 7.56, 12.13], [10.17, 7.359, 7.631], [1.315, 10.358, 1.249], [5.207, 6.892, 10.895], [0.199, 5.542, 2.672], [6.871, 8.133, 1.237], [0.267, 9.957, 5.186], [11.135, 7.204, 5.486], [10.947, 10.894, 6.347], [3.504, 10.515, 7.536], [9.299, 3.764, 11.44], [9.359, 3.651, 8.152], [2.333, 10.989, 5.555], [12.355, 10.828, 3.078], [3.786, 10.635, 3.691], [0.129, 2.847, 6.786], [2.447, 0.835, 5.655], [11.653, 7.253, 11.785], [4.208, 1.497, 4.229], [9.296, 10.366, 9.784], [5.617, 11.254, 6.884], [8.813, 10.189, 5.48], [5.865, 2.055, 11.426], [5.072, 0.004, 10.555], [12.424, 10.73, 11.877], [12.023, 0.487, 12.49], [11.055, 5.288, 8.319], [4.077, 5.158, 9.727], [7.989, 4.461, 6.488], [0.855, 1.557, 1.798], [12.252, 3.594, 1.401], [6.253, 5.26, 3.491], [12.153, 0.681, 3.599], [3.415, 1.442, 7.754], [7.885, 6.68, 7.474], [3.406, 11.53, 1.484], [7.255, 9.306, 9.341], [7.149, 10.757, 3.785], [5.24, 9.263, 10.723], [12.337, 1.719, 10.482], [6.53, 0.106, 8.572], [7.896, 4.587, 9.752], [9.423, 8.282, 4.233], [7.095, 9.484, 6.971], [2.129, 3.306, 8.02], [10.61, 9.321, 2.49], [5.664, 2.125, 7.795], [10.917, 9.571, 8.296], [7.816, 7.016, 3.049], [5.414, 3.075, 5.666], [10.552, 1.656, 8.78], [3.068, 12.168, 9.176], [9.322, 10.64, 0.963], [11.385, 5.055, 10.721], [10.241, 9.358, 11.675], [4.304, 3.095, 0.466], [5.16, 6.556, 0.694], [5.214, 10.966, 12.42], [8.361, 1.496, 11.38], [5.417, 12.02, 4.64], [11.34, 7.155, 1.585], [5.803, 3.572, 9.629], [9.711, 0.481, 0.555], [7.448, 6.964, 10.062], [4.196, 5.943, 4.528], [11.981, 0.438, 7.155], [3.29, 1.417, 1.923], [9.229, 6.144, 1.391], [0.706, 12.425, 9.211]]}}, "run_times": ["melt and quenches on learned NEPs in LAMMPS, and an anneal on PET-MAD-S 1.6, 6 runs (116 to 121 atoms): 2,674 to 2,885 s each on 4 vCPUs (Intel Xeon).", "r²SCAN+rVV10 relaxation in VASP, 6 runs (116 to 121 atoms): 628 to 1,470 s each on 16 vCPUs (AMD EPYC, Intel Xeon).", "r²SCAN response to a field in VASP, 2 runs (121 atoms): 993 to 2,422 s each on 16 vCPUs (AMD EPYC, Intel Xeon).", "r²SCAN+rVV10 force constants in VASP, 2 runs (121 atoms): 473 to 879 s each on 16 vCPUs (AMD EPYC).", "r²SCAN+rVV10 elastic constants in VASP, 6 runs (116 to 121 atoms): 670 to 1,490 s each on 16 vCPUs (AMD EPYC, Intel Xeon).", "HSE06 levels in VASP, 4 runs (116 to 121 atoms): 56 to 124 s each on 16 vCPUs (AMD EPYC).", "r²SCAN optical spectrum in VASP, 4 runs (116 to 121 atoms): 281 to 433 s each on 16 vCPUs (AMD EPYC, Intel Xeon).", "r²SCAN response to a field in VASP, with no result, 2 runs: 56 to 85 s each on 16 vCPUs (AMD EPYC)."]}